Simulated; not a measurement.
{"formula": "InAl3P4", "space_group": "P-43m", "property": "vacancy", "of": {"defect": "P vacancy", "charge": 0}, "method": {"name": "r²SCAN supercell, relaxed in a fixed cell", "program": "our DFT code", "known_error": "In 25 pure metals the vacancy's energy was 0.3 eV from the measured one on average and up to 1.1 eV off, and five vacancies other than O's in compounds with a gap were 0.2 to 1.1 eV too low; no alloy or metallic compound was checked, and of magnetic compounds only two oxides, whose O vacancies were 0.3 and 0.9 eV too high."}, "notes": ["It is in a supercell of 64 atoms that repeats every 11.2 Å.", "In the compound the chemical potential of P is at most its element's, and wherever it is lower, the vacancy costs less by as much.", "Only the neutral defect was calculated, though in a crystal with a gap a charged one may cost less.", "The remaining notes are on the crystal's structure and ground state.", "The gap in r²SCAN is typically 20 to 30% too narrow, by our tests."], "values": {"formation_energy_with_its_atom_put_in_its_element_eV": 4.09, "the_same_with_no_atom_moved_eV": 4.69, "element_as": "black P (space group Cmce; measured enthalpies start from red P or else from white P, which lies higher)", "change_of_net_moment_muB": 1.0}, "structure": {"cell": {"a": 5.58}, "sites": [["In", "1a", 0, 0, 0], ["Al", "3c", 0, 0.5, 0.5], ["P", "4e", 0.261, 0.261, 0.261]], "relaxed_in": "r²SCAN", "starting_structure": "an ordered model of a disordered alloy, made by putting other elements into a structure from the Materials Project or the Crystallography Open Database and relaxing it with the learned potential PET-OMat"}, "ground_state": {"method": "r²SCAN", "program": "our DFT code", "energy_above_hull_meV_per_atom": 12, "magnetic_order": "none"}, "repeats": [{"of": "a vacancy", "report": ["Vacancy of P, by VASP in r²SCAN, with the atoms where our DFT code left them: 4.12 eV, against black P (space group Cmce; measured enthalpies start from red P or else from white P, which lies higher). It has a moment of 1.00 μB.", "It ran on the relaxation's k-points, where it gave 4.05 eV, and takes the first calculation's correction for finer ones. Its own bands weren't checked for crowding by electrons or holes.", "The repeat keeps the first calculation's atoms and supercell, so it doesn't show whether a lower form was missed, or test the supercell's size."]}], "notes_on_the_results": {"notes": ["Relaxing moves the nearest atoms: 3 Al by 0.04 Å outwards on average; 1 In by 0.81 Å inwards. The distances that shorten by 0.4 Å or more, to under 3.6 Å, are 3 Al–In from 3.95 to 3.30 Å.", "The crystal's gap in r²SCAN is 2.05 eV, and the vacancy leaves 1.0 electrons in it, about 1.4 eV above the valence band, and 1.0 empty states in it, about 1.5 eV above the valence band. Further empty levels lie down to about 0.2 eV under the conduction band.", "A learned potential (PET-OMat) gave DFT its first guess, and found no other low minimum by pushing the atoms around this vacancy. From the undistorted crystal, DFT reached the same energy."]}, "run_times": {"this_property": ["The learned potential PET-OMat, relaxations of a supercell with a vacancy (63 atoms, 1 defect position): 27 s on 16 vCPUs (Intel Xeon).", "Our DFT code, r²SCAN relaxation in a fixed cell, 5 runs (4 k-points): from 10 s (63 atoms, 5 steps) to 15 s (63 atoms, 7 steps) on 16 vCPUs (AMD EPYC), summing to 65 s.", "Our DFT code, r²SCAN single point, 6 runs (63 atoms, spin-polarised): from 12 s (4 k-points) to 39 s (3×3×3 k-mesh) on 16 vCPUs (AMD EPYC), summing to 1.8 min.", "Our DFT code, r²SCAN single point, 2 runs (8 atoms): 5 s (32 k-points) and 6 s (6×6×6 k-mesh) on 4 vCPUs (AMD EPYC).", "Together these used 53 vCPU-minutes.", "Its runs, timed or not, include those on the perfect crystal, but not any shared ones behind its element's energy."]}}